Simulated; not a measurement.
{"formula": "Ca3PN", "space_group": "Pm-3m", "property": "dielectric response", "method": {"name": "r²SCAN perturbation theory, at 0 K", "program": "dft", "known_error": "In our tests against measurements, in r²SCAN, electronic permittivities of main-group and closed-shell compounds were typically 4% too high (65 crystals), and static ones over 40 were from 6 to 130% too high, the largest worst (8, mostly measured at room temperature)."}, "notes": ["In our tests on crystals that have gaps under 1.5 eV and no Pb or Bi, the electronic permittivity was up to 40% off.", "The indices and the reflectance, at normal incidence, hold well below the gap and above the vibrations, and the polarisability is by Clausius and Mossotti's relation.", "Tensors have x along a and y in the plane of a and b, and a Born tensor is that of the atom at its site's listed position, with a row for each direction of the field.", "The listed frequencies are harmonic, at Γ and transverse, with each degenerate set given once. Stability away from Γ wasn't calculated.", "The remaining notes are on the crystal's structure and ground state.", "A real form can lie above another if it is made at high pressure or temperature. DFT can also misrank two forms, as r²SCAN puts rutile above anatase, and hcp Co above bcc.", "The gap in r²SCAN is typically 20 to 30% too narrow, by our tests."], "caution": "Some of these results are doubtful; see the notes after them.", "values": {"static_permittivity": 41.8, "electronic_permittivity": 7.35, "ionic_permittivity": 34.4, "refractive_index": 2.71, "principal_refractive_indices": [2.712, 2.712, 2.712], "birefringence": 0.0, "reflectance_below_the_gap": 0.213, "electronic_polarisability_Å3_per_formula_unit": 16.8, "static_permittivity_tensor": [[41.8, 0, 0], [0, 41.8, 0], [0, 0, 41.8]], "electronic_permittivity_tensor": [[7.35, 0, 0], [0, 7.35, 0], [0, 0, 7.35]], "born_charges_e": [{"site": "Ca", "mean": 2.44, "tensor": [[2.51, 0, 0], [0, 2.4, 0], [0, 0, 2.4]]}, {"site": "P", "mean": -3.23}, {"site": "N", "mean": -4.08}], "infrared_active_frequencies_cm-1": [109, 273, 388], "permittivity_that_each_adds": [30.5, 0.31, 3.66], "other_optical_frequencies_cm-1": [109], "highest_polar_longitudinal_frequency_cm-1": 498}, "structure": {"cell": {"a": 4.699}, "sites": [["Ca", "3c", 0, 0.5, 0.5], ["P", "1a", 0, 0, 0], ["N", "1b", 0.5, 0.5, 0.5]], "relaxed_in": "r²SCAN", "starting_structure": "a calculated one from the Materials Project"}, "ground_state": {"method": "r²SCAN", "program": "dft", "energy_above_hull_meV_per_atom": 28, "magnetic_order": "none"}, "notes_on_the_results": {"notes": ["The k-mesh may be coarse for the vibrations. It wasn't refined further, since a small error in their forces would change the static permittivity by under 4%.", "The least direct gap is only 1.14 eV in r²SCAN, whose gaps are usually too narrow, so the electronic permittivity and the figures that follow from it may be too large. In our tests r²SCAN's ε∞ was 7% above measurement in GaAs, but 29% in Cu₂O, whose band edge has d states.", "Of the 34.4 that the ions add to the mean permittivity, 30.5 comes from the vibration at 109 cm⁻¹ (kinetic energy 74% P and 26% Ca) and 3.66 from that at 388 cm⁻¹ (79% N and 20% Ca). The polar vibrations' mean frequency, weighted by what each adds and taken over inverse squares, is 115 cm⁻¹.", "The lowest optical vibration's kinetic energy is 74% P and 26% Ca, and the highest one's 79% N and 20% Ca.", "The structure's symmetry forbids piezoelectricity.", "The remaining notes are on the crystal's structure and ground state.", "The crystal lies 28 meV per atom above another structure of this formula, one built by analogy with a form of Ca₃AsN, in space group Pnma."]}, "run_times": {"this_property": ["r²SCAN DFPT Γ-point phonons, permittivity and Born charges with their ground state (5 atoms, 256 k-points, further k-points of its own for the field's response): 25 s on 4 vCPUs (Intel Xeon)."]}}